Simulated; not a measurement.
{"formula": "Ag8SiS6", "space_group": "Pna2_1", "property": "relaxed structure and ground state", "method": {"name": "LAK", "program": "VASP 6.6.1", "in_general": "The crystal is relaxed with density functional theory in VASP, a plane-wave PAW code, using LAK, a meta-GGA functional, with spin. DFT starts from a learned potential's guess (PET-MAD or PET-OMat) where that lies near the starting structure, and from the starting structure too where the guess goes far. A few collinear magnetic orders are tried wherever a moment survives, and the relaxation keeps the starting symmetry unless such an order lowers it. All this is at 0 K, for perfectly ordered crystals, without zero-point energy, spin–orbit coupling, a Hubbard U or long-range dispersion forces. VASP gives the energies, forces and stresses, and our own optimiser moves the atoms and the cell, with the stress corrected for the finite cutoff."}, "caution": "Some of these results are doubtful; see the notes after them.", "structure": {"cell": {"a": 15.454, "b": 7.701, "c": 10.89}, "sites": [["Ag", "4a", 0.0135, 0.0093, 0], ["Ag", "4a", 0.0643, 0.2316, 0.2259], ["Ag", "4a", 0.0689, 0.5557, 0.9192], ["Ag", "4a", 0.0885, 0.6188, 0.5739], ["Ag", "4a", 0.1293, 0.2497, 0.7604], ["Ag", "4a", 0.2279, 0.9894, 0.9721], ["Ag", "4a", 0.2323, 0.8803, 0.5913], ["Ag", "4a", 0.2399, 0.6203, 0.8027], ["Si", "4a", 0.1226, 0.7337, 0.2412], ["S", "4a", 0.0102, 0.7294, 0.1273], ["S", "4a", 0.1122, 0.8028, 0.7609], ["S", "4a", 0.1191, 0.5087, 0.3579], ["S", "4a", 0.1253, 0.2554, -0.0023], ["S", "4a", 0.1262, 0.9591, 0.3581], ["S", "4a", 0.2342, 0.7265, 0.1263]], "relaxed_in": "LAK", "starting_structure": "a measured one from the Crystallography Open Database", "before_relaxation": {"space_group": "Pna2_1", "cell": {"a": 15.024, "b": 7.428, "c": 10.533}, "sites": [["Ag", "4a", 0.0158, 0.0078, 0], ["Ag", "4a", 0.0637, 0.2269, 0.2363], ["Ag", "4a", 0.0714, 0.5629, 0.9174], ["Ag", "4a", 0.0784, 0.5937, 0.5898], ["Ag", "4a", 0.1269, 0.2193, 0.7771], ["Ag", "4a", 0.2237, 0.9933, 0.9751], ["Ag", "4a", 0.2279, 0.8862, 0.5801], ["Ag", "4a", 0.2399, 0.6138, 0.7905], ["Si", "4a", 0.1235, 0.7294, 0.2498], ["S", "4a", 0.01, 0.7291, 0.1302], ["S", "4a", 0.114, 0.811, 0.7609], ["S", "4a", 0.1222, 0.4943, 0.3654], ["S", "4a", 0.1227, 0.2663, 0.0009], ["S", "4a", 0.1277, 0.9569, 0.3667], ["S", "4a", 0.2358, 0.7335, 0.1281]]}}, "values": {"volume_Å3_per_atom": 21.6, "density_g_per_cm3": 5.55, "formation_energy_eV_per_atom": -0.38, "band_gap_eV": 1.33, "least_direct_gap_eV": 1.33, "magnetic_order": "none"}, "measured": ["Measured at an unlisted temperature: a = 15.024 Å, b = 7.428 Å and c = 10.533 Å (Zeitschrift für Naturforschung B 32, 373, 1977; COD 7209375). The relaxed volume is 10.3% larger. In the measured cell, the relaxed fractional coordinates put every atom within 0.28 Å of its measured place. One Ag atom's 2 nearest Ag in the measured crystal lie at a mean of 3.09 Å, and in the relaxed one the same atoms lie at a mean of 3.37 Å. Either the calculation or the measurement may be at fault, since published coordinates are often much less sure than the cell."], "notes_on_the_results": {"notes": ["Relaxed Ag₈SiS₆: space group Pna2_1, 60 atoms in the primitive cell, 21.60 Å³ per atom, 5.55 g/cm³", "Neighbours: Ag1 has 3 S (2 at 2.56 and 1 at 2.67 Å) and 3 Ag (1 at 3.10, 1 at 3.33 and 1 at 3.37 Å) [AgS₃ trigonal plane]. Ag2 has 4 S at 2.66 to 2.77 Å and 4 Ag at 3.10 to 3.37 Å [AgS₄ tetrahedron, angles 102 to 119°]. Ag3 has 4 S at 2.62 to 3.02 Å and 4 Ag at 2.97 to 3.37 Å. Ag4 has 3 S (1 at 2.51, 1 at 2.54 and 1 at 3.14 Å, the nearest two 156° apart) and 4 Ag at 3.00 to 3.25 Å [2 more S at 3.54 to 3.57 Å]. Ag5 has 3 S (1 at 2.57, 1 at 2.58 and 1 at 2.60 Å) and 1 Ag at 3.07 Å [AgS₃ trigonal plane]. Ag6 has 4 S (3 at 2.61 to 2.68 and 1 at 3.25 Å) and 5 Ag at 3.21 to 3.41 Å. Ag7 has 4 S (3 at 2.61 to 2.74 and 1 at 3.08 Å) and 3 Ag (1 at 3.00, 1 at 3.05 and 1 at 3.34 Å) [AgS₄, with angles of 91 to 140°]. Ag8 has 2 S at 2.47 and 2.49 Å (174° apart) and 3 Ag (1 at 2.97, 1 at 3.05 and 1 at 3.25 Å). Si has 4 S (2 at 2.13 and 2 at 2.15 Å) [SiS₄ tetrahedron]. S1 and S5 have 1 Si at 2.13 to 2.15 Å and 4 Ag (3 at 2.49 to 2.78 and 1 at 3.08 to 3.14 Å). S2 has 6 Ag (5 at 2.47 to 2.77 and 1 at 3.25 Å). S3 has 1 Si at 2.15 Å and 4 Ag at 2.54 to 3.02 Å. S4 has 6 Ag at 2.56 to 2.66 Å. S6 has 1 Si at 2.13 Å and 3 Ag (1 at 2.57, 1 at 2.63 and 1 at 2.74 Å). The shortest Ag–Si distance is 3.72 Å.", "This relaxation began from a learned potential's guess, far from the starting structure, from which the calculation couldn't be completed.", "Formation energy: −0.380 eV per atom, from fcc Ag (space group Fm-3m), Si (space group Fd-3m) and orthorhombic S₈ (space group Fddd).", "Magnetism: no moments survive from a start with parallel spins.", "Band gap (LAK): 1.33 eV, direct, at Γ."]}, "run_times": {"this_calculation": ["The learned potential PET-MAD, first guess at the structure, which DFT may not use (60 atoms): 17 s on 4 vCPUs (Intel Xeon).", "VASP, LAK single point, 3 runs (60 atoms): from 22 min (4 k-points, spin-polarised, light settings) to 57 min (16 k-points) on 16 vCPUs, summing to 2.2 h.", "The learned potential PET-OMat, finite-difference Hessian to precondition DFT's relaxation, 2 runs (60 atoms): 28 to 32 s each on 4 vCPUs (AMD EPYC).", "VASP, LAK relaxation (60 atoms, 4 k-points, 21 steps): 5.7 h on 16 vCPUs (Intel Xeon).", "VASP, LAK relaxation, unfinished (60 atoms, 4 k-points): 6.0 h on 16 vCPUs (Intel Xeon).", "VASP, LAK single point with band energies (60 atoms, 12 k-points, bands at 57 k-points): 3.4 h on 16 vCPUs (Intel Xeon).", "Together these used 276 vCPU-hours."]}}